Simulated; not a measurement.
{"formula": "Ca5Rh2", "space_group": "C2/c", "property": "relaxed structure and formation energy", "method": {"name": "r²SCAN", "program": "dft", "known_error": "On alloys and other crystals with few anions or none in our tests, it missed measured formation enthalpies by 0.05 eV per atom and volumes by 1.5% on average. Its competing phases and elements may have used any of our builds. Put on one zero, their energies agreed within 0.13 meV per atom in nine of ten, but about one magnetic run in fifty ended in another state."}, "notes": ["A learned potential took the relaxation's first steps, and DFT finished it. No distortion of lower symmetry was looked for, except any that an order of spins or orbitals brings, so the crystal may be unstable against one.", "The hull is built from a list of measured and predicted phases of these elements, in the same method. Most of those were relaxed by a learned potential and then loosely by DFT, which in a few left the potential's cell as it was.", "In our tests the cohesive energies of 22 transition metals missed by 0.4 eV per atom on average, and a compound carries its elements' errors in proportion.", "The states at the Fermi level are averaged over about 0.1 eV.", "A label such as Ca1 counts that element's sites, in the structure's order.", "The formation energy is relative to fcc Ca and fcc Rh."], "structure": {"cell": {"a": 16.099, "b": 6.487, "c": 7.585, "beta": 97.4}, "sites": [["Ca", "4e", 0, 0.0732, 0.25], ["Ca", "8f", 0.0892, 0.3898, 0.9163], ["Ca", "8f", 0.216, 0.082, 0.3238], ["Rh", "8f", 0.1112, 0.2127, 0.5835]], "relaxed_in": "r²SCAN", "before_relaxation": {"source": "a calculated one from the Alexandria database", "space_group": "C2/c", "cell": {"a": 16.094, "b": 6.481, "c": 7.639, "beta": 97.52}, "sites": [["Ca", "4e", 0, 0.0777, 0.25], ["Ca", "8f", 0.089, 0.386, 0.9179], ["Ca", "8f", 0.2172, 0.082, 0.3231], ["Rh", "8f", 0.1109, 0.2108, 0.5828]]}}, "values": {"formation_energy_eV_per_atom": -0.334, "energy_above_hull_meV_per_atom": 0, "cohesive_energy_eV_per_atom": 3.38, "band_gap_eV": 0.0, "states_at_fermi_level_per_eV_per_atom": 0.49, "unenhanced_sommerfeld_coefficient_mJ_per_K2_per_mol_of_atoms": 1.15, "density_g_per_cm3": 3.43, "volume_Å3_per_atom": 28.05, "magnetic_order": "none", "dimensions_of_bonding": 3, "is_polar": false, "nearest_neighbours_Å": {"Ca–Rh": 2.84}, "neighbours": {"Ca1": "4 Rh (2 at 2.97 and 2 at 3.04 Å) and 6 Ca (2 at 3.45, 2 at 3.49 and 2 at 3.69 Å)", "Ca2": "3 Rh (1 at 2.84, 1 at 2.87 and 1 at 3.42 Å, the nearest two 137° apart) and 8 Ca at 3.49 to 3.91 Å", "Ca3": "3 Rh (1 at 2.88, 1 at 3.00 and 1 at 3.08 Å) and 9 Ca at 3.45 to 3.94 Å", "Rh": "8 Ca at 2.84 to 3.42 Å"}, "lowest_mixture_of_other_formulas": [{"formula": "Ca3Rh", "space_group": "Pnma", "share_of_atoms": 0.914, "formation_energy_eV_per_atom": -0.305, "structure_is_by_analogy": true}, {"formula": "CaRh2", "space_group": "P6_3/mmc", "share_of_atoms": 0.086, "formation_energy_eV_per_atom": -0.448, "structure_is_by_analogy": true}], "energy_above_that_mixture_meV_per_atom": -17}, "notes_on_the_results": {"notes": ["Learned potentials relaxed some other structures of this formula and put them higher, and DFT didn't calculate them. The nearest is in space group P6_3/mmc, and is estimated to lie about 100 meV per atom higher.", "The relaxed crystal is itself among the listed phases, one from Alexandria.", "No moments survive from a start with parallel spins."]}, "run_times": {"relaxation_and_ground_state": ["The learned potential PET-MAD, first guess at the structure, which DFT may not use (14 atoms): 11 s on 4 vCPUs (Intel Xeon).", "r²SCAN single point, 4 runs (14 atoms): from 16 s (100 k-points, light settings) to 57 s (30 k-points, spin-polarised) on 4 vCPUs, summing to 2.6 min.", "r²SCAN relaxation (14 atoms, 100 k-points, 4 steps): 2.5 min on 4 vCPUs (AMD EPYC 7571).", "r²SCAN single point with band energies (14 atoms, 120 k-points, bands at 172 k-points): 46 s on 4 vCPUs (AMD EPYC 9R45).", "Together these used 24 vCPU-minutes."]}}